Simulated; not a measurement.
{"formula": "GaTaBr6", "space_group": "C2/m", "property": "refractive index and optical absorption", "method": {"name": "r²SCAN+rVV10 by independent particles, moved to HSE06's gap, without excitons, local fields, phonons or spin–orbit coupling", "program": "dft", "known_error": "In our tests on 54 crystals with direct gaps over 1.2 eV, it missed the refractive index measured below the gap by 3% on average, while Abbe numbers were about a quarter too high, and absorption near the edge was often only half the measured."}, "notes": ["Local fields would lower the index and the absorption most for light polarised perpendicular to its layers. In our tests on four layered semiconductors, that index less the one within the layers was 0.2 to 0.6 too high, so a large birefringence may be half the real one, and a small one many times too small or of the wrong sign.", "The onsets share the error of HSE06's gap. We have no test on such crystals, and in our tests on other compounds of early transition metals HSE06 was usually wider than the measured gap, mostly an edge of absorption, by 0.4 to 1.0 eV.", "Coordinates of k are in the reciprocal axes of the conventional cell."], "caution": "Some of these results are doubtful; see the notes after them.", "structure": {"cell": {"a": 6.946, "b": 11.088, "c": 6.785, "beta": 107.55}, "sites": [["Ga", "2a", 0, 0, 0], ["Ta", "2d", 0, 0.5, 0.5], ["Br", "4i", 0.2623, 0, 0.7144], ["Br", "8j", 0.2108, 0.3392, 0.731]], "relaxed_in": "r²SCAN+rVV10", "starting_structure": "a calculated one from the Alexandria database"}, "values": {"refractive_index_at_long_wavelengths": 2.64, "electronic_permittivity": 7.23, "refractive_index_at_589_nm": 1.99, "refractive_index_at_589_nm_by_polarisation": {"at 54° from a": 0.96, "along b": 2.38, "at 36° from c": 2.63}, "birefringence_at_long_wavelengths": 1.138, "birefringence_at_589_nm": 1.671, "abbe_number": null, "onset_of_direct_absorption_at_1_per_μm_eV": 1.28, "onset_above_band_gap_eV": 0.06, "onset_of_direct_absorption_at_10_per_μm_eV": 1.39, "direct_absorption_at_589_nm_per_μm": 18, "efficiency_of_an_ideal_solar_cell_0.5_μm_thick_by_direct_absorption_percent": 30.9}, "ground_state": {"method": "r²SCAN+rVV10", "program": "dft", "energy_above_hull_meV_per_atom": 73, "magnetic_order": "none"}, "notes_on_the_results": {"notes": ["Every transition is moved up by 0.40 eV, which makes the least direct gap 1.28 eV, as in HSE06. The band gap in HSE06 is 1.22 eV, and without phonons nothing is absorbed between the two.", "The transition across r²SCAN+rVV10's least direct gap, at the zone-boundary point k = (0.5, 0.5, 0), is allowed: its Kane energy 2|p|²/m is 1.43 eV, as a mean over polarisations.", "Some polarisation reaches 1 per μm at 1.28 eV, and at 2.71 eV all of them do, a spread of 1.43 eV. The first polarisation lies at 47° from a and the last along b, 90° apart.", "Up to 8 eV, the mean ε₂, smoothed by 0.1 eV, has peaks of 11 at 1.5 eV, 6.9 at 3.8 eV, 5.0 at 5.8 eV and 4.9 at 7.6 eV.", "Light of 589 nm lies above the direct gap, so the index there is the real part of a complex one, which we haven't tested and which can change fast with the wavelength. The mean index doesn't rise from 656 nm to 486, where it is 2.24 and 2.07, so it has no Abbe number.", "The mean indices, the absorption, its onsets and the efficiency are from n and k averaged over the three principal polarisations, whose permittivities are the eigenvalues of the complex tensor. The electronic permittivity is the mean of those eigenvalues in the static limit, and so needn't be the mean index squared. At 589 nm the three polarisations have indices of 0.96, 2.38 and 2.63, and coefficients 4πk/λ of 52, 0.21 and 0.98 per μm. The onsets that are given for single polarisations are for linear ones, which needn't be these. Where the polarisations differ much, a real film or powder can be far from their mean, depending on its grains' size and orientation. For the first polarisation, ε₁ is negative, and a flat face would reflect 61% of the light, so the coefficient says how fast light dies away inside the crystal, and not how much of a beam is absorbed. Strong transitions at lower photon energies push at least one polarisation's ε₁ near or below zero there. Local fields and those transitions' lifetimes would move and weaken that resonance, so the values at this wavelength are only rough.", "Sunlight (AM1.5G) offers 38.8 mA/cm² above the band gap of 1.22 eV, of which a film 500 nm thick on a mirror, with no reflection at its front, absorbs 36.2 by direct transitions. With only the radiative loss of a perfect absorber with that gap, a film's efficiency would be 30.9%.", "Spin–orbit coupling, which is left out, narrows the least direct gap by 0.06 eV, and may move the onsets by as much.", "The remaining notes are on the crystal's structure and ground state.", "At its size, the gap in r²SCAN+rVV10 is typically 20 to 40% too narrow, by our tests, and can be under half the real one."]}, "run_times": {"this_property": ["HSE06 single point with band energies (8 atoms, 4×4×4 k-mesh, bands at 3 k-points): 17 s on 16 vCPUs (Intel Xeon).", "r²SCAN+rVV10 single point with independent-particle optics (8 atoms, 64 k-points, 83 bands, k·p interpolation between the k-points): 49 s on 4 vCPUs (Intel Xeon).", "r²SCAN+rVV10 single point with independent-particle optics (8 atoms, 64 k-points, 1 k-point for the optics, 19 empty bands): 39 s on 4 vCPUs (Intel Xeon).", "Together these used 10 vCPU-minutes."]}}